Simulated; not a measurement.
{"step": "C6H6* → cyclo[CCHCHCHCHCH]* + H*", "abbreviations": {"C6H6": "benzene, C6H6"}, "face": "tetragonal MoSi₂(112)", "about": "Part of a network of reactions for the thermal atomic layer deposition of MoSi2 on itself. The slab was cut from the crystal at rev-vdW-DF2's lattice (a = 3.215, c = 7.867 Å), and is 8.3 Å thick, with its lowest 57% of atoms held and Si outermost. In rev-vdW-DF2 it had the lowest surface energy of 19 endings of 9 low-index faces that aren't polar, each in its smallest cell, at chemical potentials midway between those of the film's equilibria with its two neighbouring solids. In rev-vdW-DF2's tests of this slab with Cl, CO and an adatom, a finer k-mesh than the energies' moved an energy of adsorption by up to 0.02 eV (1.8%), a wider cell (where the site was the same) by 0.03 eV (2.3%), and more held layers by 0.09 eV (7.4%), where the percentages are of those energies' mean size. Its outer atoms shift off their symmetric places, in patterns that lie within 0.02 eV a cell of one another. The film is taken to be this form of the crystal, though it may grow in another, or be amorphous.", "method": "Plane-wave PAW DFT in our DFT code. rev-vdW-DF2 made the structures and vibrations, from starts that learned potentials proposed, and r²SCAN+rVV10, optB88-vdW and RPBE are single points on those structures. optB88-vdW is close kin to rev-vdW-DF2, so their agreement shows little, and RPBE has no dispersion, so it binds large fragments too weakly. A star marks what is adsorbed. Each fragment is alone in its cell on a clean face, where a film that grows is crowded and rough. Energies are electronic, with no zero-point energy unless they say so. The slab is Mo24Si60, with its lowest 48 atoms held, in a cell of 1.24 nm² by 27.5 Å, with a dipole correction. Its k-mesh is 2×2 shifted for structures and 3×3 for energies, which are extrapolated from a Gaussian smearing of 0.2 eV. Each energy had a search for lower electronic states. rev-vdW-DF2's also tested for a magnet, and the other methods have spin only where it found one. Wavenumbers are with the slab held still, so by the reduced mass the stretch of a bond to one of its atoms is too low, by up to about half where that atom is much the lighter. Reactants and products are each at their lowest found, and apart, from runs that aren't among those timed here. Free molecules and solids were relaxed in rev-vdW-DF2 too, in cells and meshes of their own, and each method has one cutoff for them and the slab. Atoms count as bonded within 1.22 times the sum of their covalent radii plus 0.1 Å, and hollows of different stacking aren't told apart.", "search": "The learned potential PET-MAD began 18 scans and 40 guesses with the bonds half made, and refined the lowest, which it also tried at 24 other places. Another learned potential climbed from 32 copies of the lowest tops. DFT tried 3 of the lowest paths, and a lower one may exist. Moves between sites and conformers are taken to be faster than the step. One calculator jumped between all these structures, which is the likely cause of any warning on its trajectory's energy.", "known_errors": ["Against 15 barriers of small molecules on Ru, Rh, Ir and NiAl, derived from measurements (three are those of functionals that match molecular beams, one of them RPBE), the mean absolute error was 0.41 eV (46% of the mean size) in rev-vdW-DF2, 0.50 (55%) in r²SCAN+rVV10, 0.35 (39%) in optB88-vdW and 0.16 (18%) in RPBE. On average rev-vdW-DF2 put the 7 from the gas 0.56 eV (77%) too low, the 5 splittings on the surface 0.29 eV (31%) too low and the 3 recombinations 0.28 eV (22%) too high. In rev-vdW-DF2, 29 differences between them of over 0.2 eV (0.87 on average) were 58% off, and 86% had the right sign. So rev-vdW-DF2 missed our pass mark (0.2 eV and 25%, with differences under 50% off and 85% right in sign). RPBE met it. Trends between faces are barely tested. No measured case had a halogen, a precursor or a large ligand, or was on Mo or a silicide.", "A random 162 steps were searched again on PET-MAD alone, about three times as hard and from another seed. In rev-vdW-DF2 its top was over 0.1 eV lower (about 14% of a typical barrier) in 24, and that much higher in 11. Only 10 of the lower ones were converged saddles that lead to the products, and those were at most 0.5 eV lower.", "As a test of the program alone, VASP made r²SCAN+rVV10 single points on the same structures for 1099 steps of smaller fragments without spin. Its barriers differed from our DFT code's by a mean 0.004 eV (0.6% of their mean size), and by at most 0.03."], "outcome": "The top is a saddle that was converged on DFT's forces, with a negative curvature along its mode. DFT relaxations from its two sides gave the structures before and after it. Those could stop at 0.05 eV/Å, so either may be a shelf and no true minimum.", "top_above_the_reactants_eV": {"rev-vdW-DF2": 1.3, "r²SCAN+rVV10": 1.35, "optB88-vdW": 1.31, "RPBE": 0.88, "range": "0.47 eV, 39% of their mean size (0.05 eV without RPBE)"}, "top_above_the_free_molecule_eV": {"rev-vdW-DF2": 0.43, "r²SCAN+rVV10": 0.4, "optB88-vdW": 0.44, "RPBE": 1.11, "range": "0.71 eV, 119% of their mean size (0.04 eV without RPBE)", "signs": "agree"}, "reaction_energy_eV": {"rev-vdW-DF2": -0.31, "r²SCAN+rVV10": -0.42, "optB88-vdW": -0.4, "RPBE": -0.83, "range": "0.52 eV, 106% of their mean size (0.11 eV without RPBE)", "signs": "agree"}, "rates": {"about": "By transition-state theory, at kT/h over the highest in free energy of the top and the two sides, with no tunnelling, diffusion or count of equivalent paths. Where two fragments meet, a constant is per site, and is to be multiplied by both coverages. The adsorbate's atoms vibrate harmonically on a rigid slab, with imaginary modes and those under 50 cm⁻¹ raised to that, which understates the entropy of what is loosely bound.", "°C": [200, 300, 400], "forward": {"rev-vdW-DF2_zero_point_change_to_the_top_eV": -0.17, "rev-vdW-DF2_prefactor_over_the_top_at_300_°C_per_s": "1.4e+14", "log10_rate_constant_per_s": {"rev-vdW-DF2": [2.1, 4.3, 5.8], "r²SCAN+rVV10": [1.5, 3.8, 5.4], "optB88-vdW": [1.9, 4.2, 5.7], "RPBE": [6.5, 7.9, 8.9], "range": [5.0, 4.1, 3.5], "range_without_RPBE": [0.6, 0.5, 0.4]}}, "backward": {"rev-vdW-DF2_zero_point_change_to_the_top_eV": -0.09, "rev-vdW-DF2_prefactor_over_the_top_at_300_°C_per_s": "6.6e+12", "log10_rate_constant_per_s": {"rev-vdW-DF2": [-3.4, -0.5, 1.5], "r²SCAN+rVV10": [-5.1, -1.9, 0.3], "optB88-vdW": [-4.4, -1.4, 0.8], "RPBE": [-4.5, -1.4, 0.7], "range": [1.7, 1.4, 1.2], "range_without_RPBE": [1.7, 1.4, 1.2]}}, "from_the_gas": {"about": "Of an ideal gas that is trapped at every collision, and then either leaves or takes this step, on 15 sites a nm².", "collisions_per_site_and_s_at_10_Pa": [9100.0, 8300.0, 7700.0], "log10_chance_per_collision": {"rev-vdW-DF2": [-6.3, -5.6, -5.1], "r²SCAN+rVV10": [-6.1, -5.4, -4.9], "optB88-vdW": [-6.4, -5.7, -5.2], "RPBE": [-13.6, -11.6, -10.2], "range": [7.5, 6.2, 5.3], "range_without_RPBE": [0.3, 0.3, 0.3]}}}, "in_rev-vdW-DF2": {"apart": {"C6H6*": "C to 1 Si (×2)", "cyclo[CCHCHCHCHCH]*": "C to 1 Si", "H*": "H to 1 Si"}, "along_the_path": {"before": {"eV_against_the_top_on_the_structures_mesh": -1.02, "parting_C9–H10_Å": 1.09, "bonded": "no bond to the slab"}, "top": {"eV_against_the_top_on_the_structures_mesh": 0.0, "parting_C9–H10_Å": 1.39, "bonded": "C to 1 Si; H to 1 Si"}, "after": {"eV_against_the_top_on_the_structures_mesh": -1.01, "parting_C9–H10_Å": 3.17, "bonded": "C to 1 Si; H to 2 Si"}}, "at_the_top": {"bonds_to_the_slab_Å": {"C9–Si(s)": [1.99], "H10–Si(s)": [1.87]}, "own_bonds_Å": {"C1–C3": 1.4, "C3–C5": 1.4, "C5–C7": 1.39, "C7–C9": 1.43, "C9–H10": 1.39, "C1–C11": 1.39, "C9–C11": 1.43}, "bader_charge_e": -0.52, "bader_charges_e": {"C1": -0.01, "C3": -0.02, "C5": -0.01, "C7": -0.02, "C9": -0.59, "C11": -0.02}, "work_function_eV": {"clean": 4.58, "with_it": 4.03}, "largest_move_of_a_slab_atom_Å": 0.4, "wavenumbers_cm-1": "922i 37 54 67 160 205 210 380 447 603 631 662 722 795 873 898 927 961 974 979 1013 1033 1074 1150 1173 1280 1330 1420 1445 1533 1570 3047 3055 3078 3084 3101", "structure_Å": "C1 0.00 0.00 4.01; H2 0.51 0.81 4.53; C3 -0.69 -0.97 4.73; H4 -0.72 -0.92 5.82; C5 -1.34 -2.02 4.06; H6 -1.88 -2.78 4.63; C7 -1.31 -2.08 2.68; H8 -1.84 -2.88 2.15; C9 -0.62 -1.10 1.91; H10 -1.52 -0.56 1.00; C11 0.06 -0.07 2.62; H12 0.62 0.68 2.06; Si(s) 0.01 -1.59 0.09; Si(s) -2.69 -0.72 -0.45"}}, "notes": ["In RPBE the reactant lies above the free molecule at this structure, so that method's rates here mean little.", "No barrier was sought between the gas and its adsorbed state."], "run_times": ["a search for a fragment's poses with the learned potential PET-MAD (96 atoms): 813 s on 16 vCPUs (AMD EPYC).", "a search for a step's saddles with the learned potential PET-MAD (96 atoms): 1,252 s on 16 vCPUs (AMD EPYC).", "rev-vdW-DF2 search for a saddle and its ends in our DFT code, with the learned potential PET-MAD choosing the steps, 2 runs (96 atoms): 734 to 863 s each on 16 vCPUs (AMD EPYC).", "rev-vdW-DF2 relaxation of a slab in our DFT code (84 atoms): 23 s on 16 vCPUs (AMD EPYC).", "rev-vdW-DF2 single point on a slab in our DFT code, with a search for lower electronic states, 3 runs (84 to 96 atoms): 18 to 363 s each on 16 vCPUs (AMD EPYC).", "r²SCAN+rVV10 single point on a slab in our DFT code, with a search for lower electronic states, 2 runs (84 to 96 atoms): 123 to 174 s each on 16 vCPUs (AMD EPYC).", "optB88-vdW single point on a slab in our DFT code, with a search for lower electronic states, 2 runs (84 to 96 atoms): 34 to 69 s each on 16 vCPUs (AMD EPYC).", "RPBE single point on a slab in our DFT code, with a search for lower electronic states, 2 runs (84 to 96 atoms): 23 to 61 s each on 16 vCPUs (AMD EPYC).", "searches for saddles and their ends with a learned potential, and not DFT (96 atoms): 33 s on one shared H100.", "rev-vdW-DF2 force constants of an adsorbate by finite differences in our DFT code, 2 runs (96 atoms): 667 to 743 s each on 16 vCPUs (AMD EPYC)."]}